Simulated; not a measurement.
{"formula": "CaZn3Sn4O12", "space_group": "Im-3", "property": "elastic stiffness", "method": {"name": "r²SCAN, from the stresses under strains of about 1% with the atoms relaxed, at 0 K", "program": "dft", "known_error": "In our tests of r²SCAN on semiconductors and insulators without moments, the bulk modulus was typically 6% from the measured one (167 crystals), and the shear modulus 4%, mostly too high (57)."}, "notes": ["The constants are the independent ones, in Voigt's notation.", "The first three moduli are a polycrystal's, as Hill's means of Reuss's and Voigt's bounds, and they give the sound speeds and the Debye temperature. The hydrostatic bulk modulus is a single crystal's, in the limit of zero pressure. The minimum conductivity is Cahill's estimate of what vibrations alone would carry in the same solid fully disordered, at high temperature, and isn't the crystal's.", "An elastically stable crystal can still have unstable vibrations.", "The values leave out spin–orbit coupling.", "The remaining notes are on the crystal's structure and ground state.", "The gap of an oxide of Zn, Cd, In or tetravalent Sn in r²SCAN is often half the real one."], "values": {"bulk_modulus_GPa": 195, "shear_modulus_GPa": 85.9, "young_modulus_GPa": 225, "poisson_ratio": 0.31, "elastically_stable": true, "elastic_constants_GPa": {"C11": 341, "C12": 122, "C44": 73.0}, "density_g_per_cm3": 6.52, "hydrostatic_bulk_modulus_GPa": 195, "bulk_modulus_bounds_GPa": [195, 195], "shear_modulus_bounds_GPa": [84.2, 87.7], "universal_anisotropy_index": 0.21, "bulk_over_shear_modulus": 2.27, "young_moduli_along_x_y_z_GPa": [277, 277, 277], "linear_compressibilities_along_x_y_z_per_TPa": [1.71, 1.71, 1.71], "longitudinal_sound_speed_km_per_s": 6.89, "transverse_sound_speed_km_per_s": 3.63, "mean_sound_speed_km_per_s": 4.06, "debye_temperature_K": 535, "minimum_lattice_thermal_conductivity_W_per_m_K": 1.5}, "structure": {"cell": {"a": 7.718}, "sites": [["Ca", "2a", 0, 0, 0], ["Zn", "6b", 0, 0.5, 0.5], ["Sn", "8c", 0.25, 0.25, 0.25], ["O", "24g", 0, 0.1765, 0.3051]], "relaxed_in": "r²SCAN", "starting_structure": "a calculated one from the Open Quantum Materials Database"}, "ground_state": {"method": "r²SCAN", "program": "dft", "energy_above_hull_meV_per_atom": 73, "magnetic_order": "none"}, "run_times": {"this_property": ["r²SCAN relaxation in a fixed cell for the elastic constants, 2 runs (20 atoms, 5×5×5 k-mesh, 4 steps): 14 to 16 s each on 16 vCPUs (AMD EPYC)."]}}